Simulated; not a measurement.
{"formula": "PdPt7Ge2Bi2", "space_group": "I4/mmm", "property": "band gap", "method": {"name": "HSE06, without phonons or spin–orbit coupling", "program": "dft", "known_error": "In our tests HSE06 closed several narrow gaps, of up to 0.3 eV, and an optical one of 0.75 eV. A zero can also be false where the real crystal has a lower symmetry."}, "structure": {"cell": {"a": 3.922, "c": 30.511}, "sites": [["Pd", "2a", 0, 0, 0], ["Pt", "2b", 0, 0, 0.5], ["Pt", "4e", 0, 0, 0.3039], ["Pt", "8g", 0, 0.5, 0.0669], ["Ge", "4e", 0, 0, 0.3833], ["Bi", "4e", 0, 0, 0.2108]], "relaxed_in": "r²SCAN", "starting_structure": "a calculated one from the Alexandria database"}, "values": {"band_gap_eV": 0.0, "band_gap_with_spin_orbit_eV": null}, "ground_state": {"method": "r²SCAN", "program": "dft", "energy_above_hull_meV_per_atom": 77, "band_gap_eV": 0.0, "band_gap_with_spin_orbit_eV": 0.0, "magnetic_order": "none"}, "notes_on_the_results": {"notes": ["HSE06 with spin–orbit coupling wasn't run, since so plain a metal would have no gap with it either."]}, "run_times": {"this_property": ["HSE06 single point with band energies (12 atoms, 81 k-points, bands at 10 k-points): 49 s on 16 vCPUs (Intel Xeon)."]}}